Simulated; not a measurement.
{"material": "amorphous Ba₀.₇B₀.₃O₁.₁₅ on Si", "family": "amorphous insulators on silicon, germanium and other cubic channels", "design": {"channel": "Si", "host": "Ba", "guest": "B", "share": 0.3, "nitrogen": 0}, "what": "one periodic stack of amorphous Ba₀.₇B₀.₃O₁.₁₅ and Si(001), with two interfaces", "formula": "Ba37B16O77Si88", "method": "A stack is periodic, with two abrupt interfaces on Si(001), and has no native oxide, interlayer, hydrogen or fixed charge. The insulator has just enough extra anions to take the electrons of the faces' cut bonds. The insulator was melted and quenched between the faces by the learned potential PET-MAD, with every mass set to 25 u, under restraints that keep the channel whole, its back bonds free of anions, the anions apart and the film unpolarised. Then r²SCAN relaxed it for up to about eight steps at one k-point, with the channel's inner planes held, and lined up the two sides by the potentials at their atoms. The insulator's edges are medians over 6 cells of the glass alone, which PET-MAD quenched and r²SCAN relaxed. They are from PBE0 with 1/ε∞ of exact exchange, in one snapshot of PET-MAD's zero-point and 300 K vibrations. The channel's edges are HSE06's at r²SCAN's lattice, with the valence edge raised as spin–orbit coupling raises r²SCAN's. The code is our DFT code, but for the channel's lattice and spin–orbit shift and the glass's ε∞, which are VASP's.", "check_against_measurements": {"summary": "This method failed its check, against internal photoemission from one group on 12 channels and photoemission from seven groups on silicon. Between channels, a change in the insulator's conduction edge over the channel's valence edge was 0.68 eV off (root mean square), where 0.5 was allowed and predicting no change gives 0.70. A change of insulator was 0.69 eV off for electrons, against 0.64, and 0.87 for holes, against 0.92. Without silica, both were about twice as far off as predicting no change. Against internal photoemission, the conduction edges of insulators other than silica lay 0.5 eV too low on silicon, on average, and 0.5 eV too high on germanium. Barriers for holes were 0.7 eV too high on average, and Al₂O₃'s and HfO₂'s on silicon 0.9 to 2.3 eV too high. Nine of the alloy channels weren't compared, SiGe among them. The channel's gap, which the barrier for electrons subtracts, is unchecked, as are the density, the permittivity and the bonds.", "properties": {}}, "caveats": ["The potential feels no long-range field, and it sets where the ions near the interface end up, and so the interface's dipole. Melting eight pairs again in r²SCAN moved their mean barriers by up to 0.7 eV, and the standard errors leave that out.", "A stack has a gap if r²SCAN gives it over 0.3 eV at its one k-point. The others are averaged in, and the mean is unsound if they are the majority.", "By our own rule, a cell is partly crystallised if its cations' strongest Bragg peak is over half a perfect crystal's. Glassy ones have 0.15 to 0.4 of it, and some lie between.", "The hybrid's gaps of these glasses can miss those of real films by about 2 eV either way. Silica's is 9.9 eV against a measured 8.9 (Afanas'ev and Stesmans, 2000)."], "this_stack": {"electron_barrier_ev": 1.674, "hole_barrier_ev": 2.28, "r2scan_gap_at_one_k_point_ev": 1.156}, "mean_of_all_stacks": {"electron_barrier_ev": 1.39, "hole_barrier_ev": 2.564, "percent_with_a_gap": 90.0}, "partly_crystallised": false, "strongest_bragg_peak_of_the_cations": 0.174, "mean_atom_of_the_channel_faces": {"bonds_to_insulator_anions": 2.0, "bonds_to_insulator_cations": 0.0, "bonds_along_the_face": 0.0, "share_with_under_four_bonds": 0.0}, "largest_force_left_ev_angstrom": 0.451, "quench_ps": 14.1, "structure_from_learned_potential": {"lattice_angstrom": [[10.88, 0.0, 0.0], [0.0, 10.88, 0.0], [0.0, 0.0, 36.344]], "sites_fractional": [["Si", 0.9803, 0.9675, 0.3765], ["Si", 0.2699, 0.269, 0.3765], ["Si", 0.9763, 0.483, 0.3765], ["Si", 0.2744, 0.767, 0.3734], ["Si", 0.4829, 0.9844, 0.3738], ["Si", 0.7748, 0.2625, 0.3788], ["Si", 0.4846, 0.4755, 0.3794], ["Si", 0.7539, 0.7704, 0.3689], ["Si", 0.1245, 0.377, 0.3399], ["Si", 0.3719, 0.1266, 0.3378], ["Si", 0.1241, 0.8692, 0.3375], ["Si", 0.382, 0.619, 0.3391], ["Si", 0.6268, 0.3692, 0.3411], ["Si", 0.879, 0.1206, 0.34], ["Si", 0.6231, 0.8858, 0.3333], ["Si", 0.8692, 0.6202, 0.337], ["Si", 0.0018, 0.2494, 0.3013], ["Si", 0.2471, 0.0002, 0.3], ["Si", 0.9983, 0.7456, 0.2998], ["Si", 0.2497, 0.5008, 0.3009], ["Si", 0.5014, 0.249, 0.3008], ["Si", 0.7536, 0.0072, 0.2988], ["Si", 0.5, 0.7481, 0.2996], ["Si", 0.7449, 0.4953, 0.3002], ["Si", 0.125, 0.125, 0.2619], ["Si", 0.375, 0.375, 0.2619], ["Si", 0.125, 0.625, 0.2619], ["Si", 0.375, 0.875, 0.2619], ["Si", 0.625, 0.125, 0.2619], ["Si", 0.875, 0.375, 0.2619], ["Si", 0.625, 0.625, 0.2619], ["Si", 0.875, 0.875, 0.2619], ["Si", 0.0, 0.0, 0.2245], ["Si", 0.25, 0.25, 0.2245], ["Si", 0.0, 0.5, 0.2245], ["Si", 0.25, 0.75, 0.2245], ["Si", 0.5, 0.0, 0.2245], ["Si", 0.75, 0.25, 0.2245], ["Si", 0.5, 0.5, 0.2245], ["Si", 0.75, 0.75, 0.2245], ["Si", 0.125, 0.375, 0.1871], ["Si", 0.375, 0.125, 0.1871], ["Si", 0.125, 0.875, 0.1871], ["Si", 0.375, 0.625, 0.1871], ["Si", 0.625, 0.375, 0.1871], ["Si", 0.875, 0.125, 0.1871], ["Si", 0.625, 0.875, 0.1871], ["Si", 0.875, 0.625, 0.1871], ["Si", 0.0, 0.25, 0.1497], ["Si", 0.25, 0.0, 0.1497], ["Si", 0.0, 0.75, 0.1497], ["Si", 0.25, 0.5, 0.1497], ["Si", 0.5, 0.25, 0.1497], ["Si", 0.75, 0.0, 0.1497], ["Si", 0.5, 0.75, 0.1497], ["Si", 0.75, 0.5, 0.1497], ["Si", 0.125, 0.125, 0.1123], ["Si", 0.375, 0.375, 0.1123], ["Si", 0.125, 0.625, 0.1123], ["Si", 0.375, 0.875, 0.1123], ["Si", 0.625, 0.125, 0.1123], ["Si", 0.875, 0.375, 0.1123], ["Si", 0.625, 0.625, 0.1123], ["Si", 0.875, 0.875, 0.1123], ["Si", 0.9986, 0.0043, 0.0737], ["Si", 0.2468, 0.25, 0.0748], ["Si", 0.0026, 0.5022, 0.073], ["Si", 0.2493, 0.746, 0.0738], ["Si", 0.5013, 0.9991, 0.0749], ["Si", 0.7537, 0.2475, 0.0748], ["Si", 0.5016, 0.5028, 0.0748], ["Si", 0.7507, 0.7475, 0.0742], ["Si", 0.1276, 0.3735, 0.0351], ["Si", 0.3725, 0.1236, 0.0386], ["Si", 0.1221, 0.8741, 0.0374], ["Si", 0.3782, 0.6232, 0.0352], ["Si", 0.6357, 0.3812, 0.0395], ["Si", 0.8794, 0.1333, 0.0338], ["Si", 0.6246, 0.8719, 0.0371], ["Si", 0.8756, 0.627, 0.0346], ["Si", 0.9817, 0.2802, 0.9939], ["Si", 0.2643, 0.9784, 0.0013], ["Si", 0.977, 0.7794, 0.9982], ["Si", 0.2822, 0.4703, 0.9987], ["Si", 0.4963, 0.2654, 0.007], ["Si", 0.7649, 0.9857, 0.0016], ["Si", 0.4796, 0.7703, 0.9978], ["Si", 0.7656, 0.485, 0.9971], ["O", 0.6251, 0.1023, 0.5925], ["O", 0.1458, 0.6696, 0.8434], ["O", 0.1856, 0.1348, 0.5551], ["O", 0.1627, 0.7265, 0.908], ["B", 0.5955, 0.0968, 0.9506], ["O", 0.1409, 0.104, 0.4914], ["O", 0.8117, 0.9907, 0.7174], ["O", 0.3858, 0.0624, 0.8238], ["O", 0.4026, 0.3221, 0.6469], ["O", 0.4542, 0.1402, 0.682], ["O", 0.8689, 0.8829, 0.9873], ["Ba", 0.3155, 0.3244, 0.5752], ["Ba", 0.9428, 0.3078, 0.7281], ["O", 0.2155, 0.0169, 0.9616], ["Ba", 0.9972, 0.4932, 0.5569], ["O", 0.3801, 0.874, 0.3802], ["B", 0.1361, 0.0638, 0.527], ["Ba", 0.7616, 0.5598, 0.4416], ["O", 0.1633, 0.4894, 0.5985], ["B", 0.7118, 0.537, 0.8727], ["O", 0.6781, 0.8866, 0.6754], ["B", 0.0493, 0.7701, 0.9207], ["Ba", 0.0825, 0.0271, 0.6102], ["O", 0.8199, 0.0013, 0.5981], ["B", 0.204, 0.3197, 0.8588], ["O", 0.3969, 0.3667, 0.9894], ["O", 0.646, 0.6463, 0.8762], ["O", 0.8771, 0.3705, 0.3886], ["O", 0.8695, 0.8617, 0.3845], ["O", 0.0072, 0.9584, 0.8124], ["O", 0.3589, 0.671, 0.6953], ["O", 0.7028, 0.5415, 0.9616], ["O", 0.7442, 0.2083, 0.4208], ["O", 0.3254, 0.5585, 0.4943], ["O", 0.2399, 0.7372, 0.4156], ["O", 0.0789, 0.3157, 0.8589], ["O", 0.1528, 0.0591, 0.7733], ["Ba", 0.0422, 0.4729, 0.9149], ["Ba", 0.0319, 0.2601, 0.4539], ["Ba", 0.1975, 0.4926, 0.7836], ["Ba", 0.1552, 0.3369, 0.6623], ["Ba", 0.0536, 0.9796, 0.7115], ["O", 0.3687, 0.8765, 0.5003], ["O", 0.3421, 0.7104, 0.871], ["B", 0.7904, 0.8959, 0.693], ["O", 0.5632, 0.1992, 0.9717], ["O", 0.0266, 0.0018, 0.4171], ["O", 0.7548, 0.3482, 0.6785], ["O", 0.024, 0.1542, 0.6709], ["Ba", 0.5766, 0.2046, 0.8567], ["Ba", 0.4048, 0.8998, 0.6632], ["O", 0.7684, 0.1356, 0.4828], ["O", 0.0852, 0.9496, 0.5358], ["O", 0.3764, 0.3717, 0.3868], ["O", 0.2486, 0.0834, 0.8758], ["Ba", 0.2521, 0.8674, 0.8012], ["Ba", 0.4552, 0.539, 0.9141], ["Ba", 0.7514, 0.0119, 0.7879], ["B", 0.2174, 0.6989, 0.8719], ["B", 0.7985, 0.4647, 0.6718], ["B", 0.3951, 0.1954, 0.6526], ["Ba", 0.2363, 0.7587, 0.5483], ["O", 0.038, 0.2491, 0.9541], ["O", 0.5335, 0.0713, 0.9201], ["O", 0.1727, 0.3997, 0.4979], ["B", 0.0389, 0.0586, 0.79], ["O", 0.6436, 0.8905, 0.5754], ["O", 0.8388, 0.5377, 0.8762], ["O", 0.9673, 0.8317, 0.9009], ["B", 0.2038, 0.5226, 0.4981], ["O", 0.3205, 0.1283, 0.6287], ["O", 0.9533, 0.1466, 0.7809], ["O", 0.6461, 0.4333, 0.8631], ["O", 0.2337, 0.8424, 0.6161], ["O", 0.9549, 0.6922, 0.5848], ["B", 0.7532, 0.2337, 0.46], ["Ba", 0.4436, 0.7177, 0.4542], ["Ba", 0.3957, 0.3415, 0.4674], ["O", 0.1865, 0.3457, 0.7295], ["O", 0.27, 0.3885, 0.8833], ["Ba", 0.7064, 0.1323, 0.6624], ["O", 0.8879, 0.8162, 0.684], ["Ba", 0.2709, 0.9965, 0.4441], ["O", 0.9241, 0.4896, 0.6715], ["Ba", 0.4296, 0.0225, 0.554], ["O", 0.3746, 0.8785, 0.9923], ["O", 0.4863, 0.3919, 0.7647], ["Ba", 0.76, 0.737, 0.6267], ["O", 0.6958, 0.0249, 0.9624], ["O", 0.7295, 0.7617, 0.7891], ["O", 0.346, 0.6818, 0.7621], ["O", 0.5143, 0.7371, 0.9559], ["O", 0.8771, 0.3877, 0.9854], ["O", 0.6726, 0.7373, 0.4045], ["Ba", 0.0351, 0.7461, 0.45], ["Ba", 0.9792, 0.0766, 0.8803], ["Ba", 0.8276, 0.6357, 0.7368], ["O", 0.7133, 0.5602, 0.6705], ["Ba", 0.8543, 0.3515, 0.8215], ["O", 0.1128, 0.6105, 0.505], ["B", 0.6966, 0.9965, 0.589], ["O", 0.6966, 0.4506, 0.7677], ["O", 0.817, 0.7559, 0.4771], ["Ba", 0.9152, 0.7215, 0.831], ["Ba", 0.5047, 0.47, 0.695], ["O", 0.2715, 0.8483, 0.7247], ["O", 0.7852, 0.1291, 0.8523], ["Ba", 0.8681, 0.8491, 0.5394], ["O", 0.4803, 0.2449, 0.5269], ["B", 0.3014, 0.1255, 0.844], ["Ba", 0.3654, 0.9014, 0.9143], ["Ba", 0.1075, 0.6658, 0.6423], ["Ba", 0.5558, 0.6241, 0.8045], ["O", 0.5169, 0.0226, 0.4152], ["B", 0.3255, 0.7312, 0.7272], ["O", 0.0219, 0.7286, 0.9573], ["O", 0.7563, 0.3495, 0.4733], ["Ba", 0.7443, 0.7502, 0.9314], ["O", 0.9745, 0.5295, 0.7803], ["O", 0.2292, 0.2212, 0.4168], ["O", 0.6395, 0.2437, 0.7845], ["O", 0.2376, 0.4989, 0.9579], ["O", 0.5269, 0.5097, 0.4207], ["O", 0.0043, 0.5404, 0.4163], ["B", 0.6077, 0.3592, 0.772], ["Ba", 0.3508, 0.1921, 0.7546], ["Ba", 0.7292, 0.9482, 0.4416], ["Ba", 0.6904, 0.2541, 0.5421], ["Ba", 0.2697, 0.2267, 0.9379], ["O", 0.2734, 0.2486, 0.8326]]}, "structure_after_r2scan": {"lattice_angstrom": [[10.88, 0.0, 0.0], [0.0, 10.88, 0.0], [0.0, 0.0, 36.344]], "sites_fractional": [["Si", 0.9828, 0.9729, 0.3764], ["Si", 0.2739, 0.2686, 0.3757], ["Si", 0.9788, 0.483, 0.3761], ["Si", 0.2745, 0.7704, 0.3727], ["Si", 0.4892, 0.9825, 0.3737], ["Si", 0.7737, 0.2663, 0.3756], ["Si", 0.4843, 0.4795, 0.3762], ["Si", 0.7583, 0.7736, 0.3694], ["Si", 0.126, 0.3759, 0.3398], ["Si", 0.3765, 0.1254, 0.3379], ["Si", 0.1249, 0.8728, 0.3374], ["Si", 0.3792, 0.6222, 0.3379], ["Si", 0.6268, 0.3724, 0.339], ["Si", 0.8795, 0.122, 0.339], ["Si", 0.6262, 0.8837, 0.333], ["Si", 0.8717, 0.6216, 0.3374], ["Si", 0.0025, 0.2505, 0.3007], ["Si", 0.2494, 0.0013, 0.2999], ["Si", 0.9994, 0.7475, 0.2999], ["Si", 0.2494, 0.5004, 0.3004], ["Si", 0.5015, 0.2493, 0.3], ["Si", 0.7542, 0.0069, 0.2983], ["Si", 0.5004, 0.749, 0.2991], ["Si", 0.7476, 0.4982, 0.2996], ["Si", 0.125, 0.125, 0.2619], ["Si", 0.375, 0.375, 0.2619], ["Si", 0.125, 0.625, 0.2619], ["Si", 0.375, 0.875, 0.2619], ["Si", 0.625, 0.125, 0.2619], ["Si", 0.875, 0.375, 0.2619], ["Si", 0.625, 0.625, 0.2619], ["Si", 0.875, 0.875, 0.2619], ["Si", 0.0, 0.0, 0.2245], ["Si", 0.25, 0.25, 0.2245], ["Si", 0.0, 0.5, 0.2245], ["Si", 0.25, 0.75, 0.2245], ["Si", 0.5, 0.0, 0.2245], ["Si", 0.75, 0.25, 0.2245], ["Si", 0.5, 0.5, 0.2245], ["Si", 0.75, 0.75, 0.2245], ["Si", 0.125, 0.375, 0.1871], ["Si", 0.375, 0.125, 0.1871], ["Si", 0.125, 0.875, 0.1871], ["Si", 0.375, 0.625, 0.1871], ["Si", 0.625, 0.375, 0.1871], ["Si", 0.875, 0.125, 0.1871], ["Si", 0.625, 0.875, 0.1871], ["Si", 0.875, 0.625, 0.1871], ["Si", 0.0, 0.25, 0.1497], ["Si", 0.25, 0.0, 0.1497], ["Si", 0.0, 0.75, 0.1497], ["Si", 0.25, 0.5, 0.1497], ["Si", 0.5, 0.25, 0.1497], ["Si", 0.75, 0.0, 0.1497], ["Si", 0.5, 0.75, 0.1497], ["Si", 0.75, 0.5, 0.1497], ["Si", 0.125, 0.125, 0.1123], ["Si", 0.375, 0.375, 0.1123], ["Si", 0.125, 0.625, 0.1123], ["Si", 0.375, 0.875, 0.1123], ["Si", 0.625, 0.125, 0.1123], ["Si", 0.875, 0.375, 0.1123], ["Si", 0.625, 0.625, 0.1123], ["Si", 0.875, 0.875, 0.1123], ["Si", 0.998, 0.0034, 0.0743], ["Si", 0.2476, 0.2494, 0.075], ["Si", 0.0028, 0.5018, 0.0735], ["Si", 0.248, 0.7462, 0.0739], ["Si", 0.5003, 0.9993, 0.0748], ["Si", 0.7499, 0.2504, 0.075], ["Si", 0.5, 0.5024, 0.0746], ["Si", 0.7503, 0.7481, 0.0746], ["Si", 0.1252, 0.3708, 0.0357], ["Si", 0.372, 0.1237, 0.0381], ["Si", 0.1203, 0.8741, 0.0374], ["Si", 0.3728, 0.6203, 0.0352], ["Si", 0.6313, 0.3815, 0.0382], ["Si", 0.8746, 0.131, 0.0358], ["Si", 0.6213, 0.8689, 0.0373], ["Si", 0.8761, 0.628, 0.0356], ["Si", 0.9757, 0.2744, 0.9967], ["Si", 0.2622, 0.9785, 0.0015], ["Si", 0.9741, 0.7803, 0.9983], ["Si", 0.2753, 0.4678, 0.9981], ["Si", 0.4923, 0.2647, 0.0051], ["Si", 0.7614, 0.985, 0.0032], ["Si", 0.4741, 0.7675, 0.9985], ["Si", 0.7666, 0.4889, 0.998], ["O", 0.6638, 0.1025, 0.5883], ["O", 0.1386, 0.6661, 0.8399], ["O", 0.1998, 0.0951, 0.556], ["O", 0.1472, 0.7162, 0.9055], ["B", 0.5882, 0.0899, 0.951], ["O", 0.1475, 0.0993, 0.492], ["O", 0.8229, 0.0086, 0.7196], ["O", 0.3718, 0.0535, 0.8194], ["O", 0.4025, 0.3281, 0.6442], ["O", 0.4796, 0.1609, 0.6814], ["O", 0.8664, 0.8844, 0.9878], ["Ba", 0.3075, 0.3064, 0.5669], ["Ba", 0.9853, 0.2617, 0.7335], ["O", 0.2119, 0.0139, 0.9615], ["Ba", 0.992, 0.5067, 0.5716], ["O", 0.3833, 0.8745, 0.3799], ["B", 0.1462, 0.0409, 0.5252], ["Ba", 0.7609, 0.5581, 0.4394], ["O", 0.1861, 0.4831, 0.5982], ["B", 0.7079, 0.5331, 0.8735], ["O", 0.679, 0.9003, 0.6808], ["B", 0.0394, 0.7677, 0.9197], ["Ba", 0.0946, 0.9814, 0.6081], ["O", 0.8392, 0.9832, 0.6058], ["B", 0.2249, 0.3092, 0.8624], ["O", 0.3917, 0.3663, 0.988], ["O", 0.6526, 0.6479, 0.8767], ["O", 0.8758, 0.3727, 0.3874], ["O", 0.8724, 0.8669, 0.3843], ["O", 0.0028, 0.9384, 0.8101], ["O", 0.3638, 0.6687, 0.6952], ["O", 0.7179, 0.5472, 0.9604], ["O", 0.7379, 0.2113, 0.4168], ["O", 0.3211, 0.559, 0.4929], ["O", 0.2395, 0.7412, 0.4151], ["O", 0.1074, 0.3164, 0.875], ["O", 0.1277, 0.0542, 0.7679], ["Ba", 0.0071, 0.4706, 0.9236], ["Ba", 0.0386, 0.2503, 0.4541], ["Ba", 0.2068, 0.4749, 0.7835], ["Ba", 0.1608, 0.3128, 0.6579], ["Ba", 0.066, 0.9365, 0.7099], ["O", 0.3805, 0.8724, 0.4995], ["O", 0.3314, 0.699, 0.8704], ["B", 0.7869, 0.9034, 0.7007], ["O", 0.5532, 0.1996, 0.9685], ["O", 0.0265, 0.0116, 0.417], ["O", 0.8343, 0.3424, 0.681], ["O", 0.075, 0.109, 0.6694], ["Ba", 0.5537, 0.202, 0.86], ["Ba", 0.432, 0.9103, 0.6636], ["O", 0.7916, 0.1642, 0.4785], ["O", 0.0917, 0.9254, 0.5292], ["O", 0.3788, 0.374, 0.3849], ["O", 0.2403, 0.0659, 0.8727], ["Ba", 0.2435, 0.8598, 0.8006], ["Ba", 0.4554, 0.53, 0.9153], ["Ba", 0.7438, 0.0058, 0.7902], ["B", 0.2064, 0.6899, 0.87], ["B", 0.8239, 0.457, 0.6648], ["B", 0.42, 0.2026, 0.6497], ["Ba", 0.2522, 0.7447, 0.5456], ["O", 0.0246, 0.24, 0.9562], ["O", 0.5275, 0.0511, 0.9215], ["O", 0.189, 0.3833, 0.4994], ["B", 0.0283, 0.0477, 0.7916], ["O", 0.6633, 0.8827, 0.5799], ["O", 0.8349, 0.523, 0.8743], ["O", 0.9582, 0.8338, 0.9007], ["B", 0.2053, 0.5085, 0.5001], ["O", 0.3717, 0.1212, 0.6242], ["O", 0.9511, 0.1461, 0.7959], ["O", 0.6328, 0.4341, 0.8657], ["O", 0.2785, 0.829, 0.6144], ["O", 0.9941, 0.7211, 0.5907], ["B", 0.735, 0.2449, 0.4551], ["Ba", 0.4488, 0.7191, 0.4513], ["Ba", 0.4117, 0.3445, 0.4638], ["O", 0.2073, 0.3368, 0.7257], ["O", 0.3246, 0.3589, 0.8798], ["Ba", 0.7273, 0.1395, 0.6617], ["O", 0.8692, 0.8042, 0.6984], ["Ba", 0.2801, 0.9973, 0.4446], ["O", 0.9215, 0.5069, 0.6443], ["Ba", 0.4492, 0.0096, 0.5578], ["O", 0.3723, 0.8781, 0.9926], ["O", 0.4575, 0.3815, 0.7683], ["Ba", 0.7883, 0.7324, 0.6347], ["O", 0.6917, 0.0264, 0.9644], ["O", 0.7257, 0.7474, 0.7902], ["O", 0.3452, 0.6752, 0.7619], ["O", 0.5062, 0.7308, 0.9565], ["O", 0.8755, 0.3865, 0.9877], ["O", 0.6793, 0.7443, 0.4059], ["Ba", 0.0474, 0.7324, 0.4549], ["Ba", 0.973, 0.08, 0.8778], ["Ba", 0.8155, 0.6007, 0.7393], ["O", 0.7177, 0.528, 0.6709], ["Ba", 0.8321, 0.3444, 0.8205], ["O", 0.1084, 0.5874, 0.5099], ["B", 0.7218, 0.9889, 0.5916], ["O", 0.6644, 0.4474, 0.772], ["O", 0.8235, 0.7524, 0.4776], ["Ba", 0.9039, 0.72, 0.8346], ["Ba", 0.4909, 0.46, 0.6979], ["O", 0.2972, 0.8533, 0.7255], ["O", 0.7634, 0.1167, 0.8539], ["Ba", 0.8762, 0.8392, 0.541], ["O", 0.4824, 0.2327, 0.5251], ["B", 0.2877, 0.1134, 0.8409], ["Ba", 0.3518, 0.8919, 0.9151], ["Ba", 0.1718, 0.6518, 0.6435], ["Ba", 0.5427, 0.6235, 0.8086], ["O", 0.5275, 0.0169, 0.4152], ["B", 0.3366, 0.7304, 0.7274], ["O", 0.0154, 0.7295, 0.9568], ["O", 0.6811, 0.3496, 0.467], ["Ba", 0.7292, 0.7667, 0.9329], ["O", 0.9735, 0.4726, 0.7746], ["O", 0.2377, 0.2208, 0.4165], ["O", 0.6151, 0.2365, 0.7871], ["O", 0.2264, 0.4931, 0.9572], ["O", 0.5281, 0.5194, 0.4168], ["O", 0.0059, 0.5379, 0.4165], ["B", 0.5792, 0.3523, 0.7759], ["Ba", 0.3542, 0.1718, 0.7515], ["Ba", 0.7435, 0.953, 0.4433], ["Ba", 0.6882, 0.263, 0.5374], ["Ba", 0.2511, 0.2271, 0.938], ["O", 0.2533, 0.2352, 0.8304]]}, "definitions": "The barrier for holes is the channel's valence edge less the insulator's, and that for electrons is the insulator's conduction edge less the channel's. By our own rule, the glass's valence edge passes over one filled level for every 20 anions, which in oxides usually puts it 0.2 to 0.7 eV under the highest, and with nitrogen can put it further. Its conduction edge passes over up to as many empty levels that are spread over fewer than ten atoms.", "run_times": ["r²SCAN and HSE06 on the channel's crystal in our DFT code (8 atoms): 26 s on 16 vCPUs (Intel Xeon).", "melt, quench and vibrations of the glass with PET-MAD, 6 runs (101 atoms): 914 to 1,956 s each on 4 vCPUs (AMD EPYC, Intel Xeon).", "r²SCAN relaxation of the glass in our DFT code, 6 runs (101 atoms): 551 to 1,514 s each on 16 vCPUs (Intel Xeon).", "levels of the glass in our DFT code, once with HSE06 and twice with dielectric-dependent PBE0, 6 runs (101 atoms): 337 to 526 s each on 16 vCPUs (Intel Xeon).", "melt and quench of the insulator on the channel with PET-MAD, 10 runs (218 atoms): 871 to 1,357 s each on 16 vCPUs (AMD EPYC).", "r²SCAN relaxation of the stack in our DFT code, 10 runs (218 atoms): 170 to 433 s each on 16 vCPUs (AMD EPYC, Intel Xeon)."]}